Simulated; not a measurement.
{"formula": "Zr2PtIn", "space_group": "P4/mmm", "property": "plasma frequency and Fermi velocity", "method": {"name": "r²SCAN", "program": "The DFT code and BoltzTraP2 26.3.1", "known_error": "In our tests on 28 metals, its plasma frequencies missed the measured ones by 13% in the median and were mostly too high, most of all in the magnets Fe and FeSn, at 1.7 and 2.6 times the measured."}, "notes": ["BoltzTraP2 interpolated the bands from 594 irreducible k-points. The sums over the Fermi surface are at 300 K, without spin–orbit coupling. The plasma frequency is Drude's, unscreened. All electrons are taken to have one mean free path λ, which isn't calculated. Correlations that make electrons heavier are left out."], "structure": {"cell": {"a": 3.105, "c": 8.339}, "sites": [["Zr", "2g", 0, 0, 0.2253], ["Pt", "1c", 0.5, 0.5, 0], ["In", "1d", 0.5, 0.5, 0.5]], "relaxed_in": "r²SCAN", "starting_structure": "a calculated one from the Alexandria database"}, "values": {"plasma_frequency_eV": 4.34, "rms_fermi_velocity_1e5_m_per_s": 4.68, "resistivity_times_mean_free_path_1e-16_ohm_m2": 13.2, "lowest_plasma_frequency_eV": 4.17, "highest_plasma_frequency_eV": 4.42, "resistivity_times_mean_free_path_along_best_axis_1e-16_ohm_m2": 12.4, "resistivity_times_mean_free_path_along_worst_axis_1e-16_ohm_m2": 14.9}, "ground_state": {"method": "r²SCAN", "program": "dft", "energy_above_hull_meV_per_atom": 116, "magnetic_order": "none"}, "notes_on_the_results": {"notes": ["The plasma frequency is 4.42 eV in the ab plane and 4.17 along c, with a root mean square of 4.34. On their own k-mesh, these sums have 0.66 states per eV and atom at the Fermi level.", "The resistivity times λ is 12.4 × 10⁻¹⁶ Ω m² in the ab plane and 14.9 along c, with a harmonic mean of 13.2."]}, "run_times": {"this_property": ["r²SCAN single point with band energies, 5 runs (4 atoms, 588 k-points): from 8 s (bands at 243 k-points) to 17 s (bands at 320 k-points) on 4 vCPUs, summing to 66 s.", "BoltzTraP2, band interpolation and Boltzmann transport, 3 runs (4 atoms, 5 bands): from 7 s (105 irreducible k-points) to 11 s (594 irreducible k-points) on 4 vCPUs (AMD EPYC), summing to 27 s.", "Together these used 6.2 vCPU-minutes."]}}